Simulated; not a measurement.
{"formula": "BaZnTe2O7", "space_group": "Ama2", "property": "vacancy", "of": {"defect": "Ba vacancy", "charge": 0}, "method": {"name": "r²SCAN supercell, relaxed in a fixed cell", "program": "dft", "known_error": "In 25 pure metals the vacancy's energy was 0.3 eV from the measured one on average and up to 1.1 eV off, and five vacancies other than O's in compounds with a gap were 0.2 to 1.1 eV too low; no alloy or metallic compound was checked, and of magnetic compounds only two oxides, whose O vacancies were 0.3 and 0.9 eV too high."}, "notes": ["It is in a supercell of 88 atoms that repeats every 10.2 Å.", "In the compound the chemical potential of Ba is at most its element's, and wherever it is lower, the vacancy costs less by as much.", "Only the neutral defect was calculated, though in a crystal with a gap a charged one may cost less.", "The values leave out spin–orbit coupling.", "The remaining notes are on the crystal's structure and ground state.", "The gap of an oxide of Zn, Cd, In or tetravalent Sn in r²SCAN is often half the real one."], "caution": "Some of these results are doubtful; see the notes after them.", "structure": {"cell": {"a": 5.56, "b": 15.405, "c": 7.323}, "sites": [["Ba", "4b", 0.25, 0.2105, 0], ["Zn", "4b", 0.25, 0.1152, 0.4838], ["Te", "4b", 0.25, 0.4223, 0.7385], ["Te", "4b", 0.25, 0.4266, 0.2547], ["O", "4a", 0, 0, 0.1287], ["O", "4b", 0.25, 0.3654, 0.4985], ["O", "4b", 0.25, 0.4841, 0.9669], ["O", "8c", 0.006, 0.1443, 0.6894], ["O", "8c", 0.0061, 0.3442, 0.8092]], "relaxed_in": "r²SCAN", "starting_structure": "a measured one from the Crystallography Open Database"}, "values": {"formation_energy_with_its_atom_put_in_its_element_eV": 10.96, "the_same_with_no_atom_moved_eV": 11.72, "element_as": "bcc Ba (space group Im-3m)", "change_of_net_moment_muB": null}, "ground_state": {"method": "r²SCAN", "program": "dft", "energy_above_hull_meV_per_atom": 0, "magnetic_order": "none"}, "notes_on_the_results": {"notes": ["Relaxing moves the nearest atoms: 10 O by 0.06 to 0.17 Å outwards.", "It has no moment. A state with 1.2 μB lies 0.02 eV lower in this cell. It was set aside, since it lies higher once each has its estimated correction for band filling. That estimate is rough for such a vacancy, so its moment is unsure. The crystal's gap in r²SCAN is 2.44 eV, and the vacancy leaves 2.0 holes in the valence band or near it. Electrons or holes crowd the band of so small a cell, and an estimate of that, 0.25 eV, has been taken off the energy. Even so, the vacancy's energy can lie 0.5 eV from a lone one's.", "Many real oxides, nitrides and halides trap a hole on one or two anions beside a cation's vacancy, and a functional without exact exchange tends to spread it. So such a vacancy's empty levels may lie much deeper in the gap, and nothing here shows that it is a shallow acceptor.", "A learned potential (PET-OMat) gave DFT its first guess, and found no other low minimum by pushing the atoms around this vacancy. Four further starting structures for DFT had a new bond between two of the vacancy's anions. Those gave no clearly lower form. Also relaxed: the same site from a starting structure with bonded anions, 1.30 eV higher (its largest move is O's 1.20 Å and its shortest new contact is O–O at 1.48 Å); the same site from a starting structure with bonded anions, 1.33 eV higher (its largest move is O's 0.92 Å and its shortest new contact is O–O at 1.57 Å); the same site from a starting structure with bonded anions, 2.63 eV higher (its largest move is O's 0.60 Å and its shortest new contact is O–O at 1.53 Å)."]}, "run_times": {"this_property": ["The learned potential PET-OMat, relaxations of a supercell with a vacancy (87 atoms, 1 defect position): 2.7 min on 16 vCPUs (AMD EPYC).", "r²SCAN relaxation in a fixed cell, 7 runs (9 k-points): from 41 s (87 atoms, 6 steps) to 6.2 min (87 atoms, spin-polarised, 7 steps) on 16 vCPUs (AMD EPYC), summing to 13 min.", "r²SCAN single point, 12 runs (87 atoms): from 27 s (9 k-points) to 2.0 min (9 k-points, spin-polarised) on 16 vCPUs (AMD EPYC), summing to 12 min.", "r²SCAN single point, 2 runs (22 atoms): 21 s (36 k-points) and 34 s (72 k-points) on 4 vCPUs (AMD EPYC).", "Together these used 7.6 vCPU-hours.", "Its runs, timed or not, include those on the perfect crystal, but not any shared ones behind its element's energy."]}}